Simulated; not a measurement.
{"formula": "ThHfN2Te", "space_group": "P2_1/m", "property": "electric field gradients and quadrupole couplings", "method": {"name": "r²SCAN", "program": "dft", "known_error": "In our tests on 74 crystals, 83 quadrupole couplings of various elements lay typically 10% from the measured ones, and within 25% four times in five, though small ones can be far off."}, "notes": ["The gradients are for atoms at rest. Vzz is the tensor's principal value of largest size. A coupling is the size of eQVzz/h, for the isotope's tabulated quadrupole moment Q (Stone, IAEA, INDC(NDS)-0833, 2021). A site's number counts its element's sites in the structure's order.", "Spin–orbit coupling is left out, which can move the gradients at and beside Th, Hf and Te. In our tests it moved some heavy elements' by next to nothing, and Bi's in Bi₂Se₃ by over half.", "We haven't compared a gradient at Th with measurement, so the known error doesn't cover it.", "The remaining notes are on the crystal's structure and ground state.", "The gap in r²SCAN is typically 20 to 30% too narrow, by our tests."], "caution": "Some of these results are doubtful; see the notes after them.", "values": {"sites": {"Th": {"Vzz_1e21_V_per_m2": 19.5, "asymmetry": 0.53, "isotope": "229Th", "quadrupole_coupling_size_MHz": 1465, "highest_NQR_line_MHz": 419}, "Hf": {"Vzz_1e21_V_per_m2": 34.8, "asymmetry": 0.25, "isotope": "177Hf", "quadrupole_coupling_size_MHz": 2836, "highest_NQR_line_MHz": 604}, "N1": {"Vzz_1e21_V_per_m2": 1.37, "asymmetry": 0.95, "Vzz_axis": "at 88° to its shortest bond (to Hf)", "isotope": "14N", "quadrupole_coupling_size_MHz": 0.677, "highest_NQR_line_MHz": 0.669}, "N2": {"Vzz_1e21_V_per_m2": -0.88, "asymmetry": 0.98, "isotope": "14N", "quadrupole_coupling_size_MHz": 0.434, "highest_NQR_line_MHz": 0.432}, "Te": {"Vzz_1e21_V_per_m2": -7.71, "asymmetry": 0.75}}}, "structure": {"cell": {"a": 7.173, "b": 4.159, "c": 7.776, "beta": 113.16}, "sites": [["Th", "2e", 0.1731, 0.25, 0.4361], ["Hf", "2e", 0.1249, 0.25, 0.9285], ["N", "2e", 0.9708, 0.25, 0.1031], ["N", "2e", 0.9891, 0.25, 0.6321], ["Te", "2e", 0.5174, 0.25, 0.2401]], "relaxed_in": "r²SCAN", "starting_structure": "a calculated one from the Alexandria database"}, "ground_state": {"method": "r²SCAN", "program": "dft", "energy_above_hull_meV_per_atom": 14, "magnetic_order": "none"}, "notes_on_the_results": {"notes": ["By Löwdin's projections, N1's p orbital along the axis of Vzz holds 1.39 electrons, and the two across it 1.42 each on average; N2's p orbital along the axis of Vzz holds 1.37 electrons, and the two across it 1.39 each on average. These counts move charge from anions to cations, so they compare only between sites with like neighbours, and to about 0.03 electron. In our tests an imbalance of under 0.2 electron followed the gradient poorly.", "Where the asymmetry is near 1, Vzz's sign and axis say little."]}, "run_times": {"this_property": ["r²SCAN single point with electric field gradients (10 atoms, 180 k-points): 47 s on 4 vCPUs (Intel Xeon).", "r²SCAN single point (10 atoms, 180 k-points): 28 s on 4 vCPUs (Intel Xeon).", "Together these used 5.0 vCPU-minutes."]}}